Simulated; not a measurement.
{"formula": "C14H14Br2N4Pb", "space_group": "P2/c", "property": "orbital make-up of the electronic states", "method": {"name": "r²SCAN+rVV10, with Löwdin's projections of the states", "program": "our DFT code", "known_error": "In our tests on 61 crystals, our DFT code and VASP agreed within 0.05 eV on a centre and 1 point on a share nine times in ten, but another choice of orbitals often changes a share by 10 to 60% of itself, and typically moves a centre by 0.1 eV, or by 0.3 for an early metal's d and 0.7 for a metal's p."}, "notes": ["Our DFT code projects the states on free atoms' orbitals, made orthogonal by Löwdin's method, and our own script averages over energy, so counts and shares are approximate.", "A shell's centre is the mean energy of the middle 80% of its filled states, over all its element's atoms, and its marks are the means around their 10% and 90% points. Its count includes its share of the bonds, so a formally empty shell has one too.", "What a shell has below the lowest energy that is counted, as in the 2s bands of N, O and F, is left out, so its count can be short.", "Energies are from the valence-band top, and states are counted down to −12 eV, or −17 for Pb 6s. A shell may have gaps between its marks, so its centre is a mean and needn't be a level. Weight in a distant band can pull a mark far out, and the centre too.", "The shares of the highest filled and the lowest empty state are means over any states that are degenerate with them. Those within 0.3 eV can differ, since a flatter band nearby can outweigh that state.", "The rest of the states lies in shells that aren't named, such as most elements' outer s, or in no orbital, as between the atoms.", "These states are calculated without spin–orbit coupling, which would split Br 4p and Pb 6p.", "The remaining notes are on the crystal's structure and ground state.", "Without spin–orbit coupling, the gap in r²SCAN+rVV10 of a halide of Tl or Pb is typically about 10% too narrow."], "structure": {"cell": {"a": 15.198, "b": 4.114, "c": 16.477, "beta": 117.26}, "sites": [["Pb", "2e", 0, 0.1483, 0.25], ["C", "4g", 0.1302, 0.0537, 0.9847], ["C", "4g", 0.2045, 0.0971, 0.0731], ["C", "4g", 0.2341, 0.2295, 0.4441], ["C", "4g", 0.2982, 0.0321, 0.5978], ["C", "4g", 0.3124, 0.1982, 0.5304], ["C", "4g", 0.3584, 0.1725, 0.2616], ["C", "4g", 0.3786, -0.0055, 0.6914], ["N", "4g", 0.144, 0.1066, 0.421], ["N", "4g", 0.4634, 0.1143, 0.707], ["H", "4g", 0.0567, 0.1532, 0.9636], ["H", "4g", 0.1879, 0.2305, 0.1211], ["H", "4g", 0.2423, 0.3597, 0.3905], ["H", "4g", 0.294, 0.0633, 0.2641], ["H", "4g", 0.3839, 0.3024, 0.5465], ["H", "4g", 0.3403, 0.4286, 0.2444], ["H", "4g", 0.4227, -0.1572, 0.8283], ["Br", "4g", 0.1166, 0.3496, 0.7069]], "relaxed_in": "r²SCAN+rVV10", "starting_structure": "a measured one from the Crystallography Open Database"}, "values": {"filled_shells": {"Pb 6s": {"electrons_per_atom": 2.0, "centre_eV": -6.02, "lower_mark_eV": -8.0, "upper_mark_eV": -0.2}, "Pb 6p": {"electrons_per_atom": 1.1, "centre_eV": -2.44, "lower_mark_eV": -4.1, "upper_mark_eV": -1.8}, "C 2p": {"electrons_per_atom": 2.8, "centre_eV": -5.23, "lower_mark_eV": -9.3, "upper_mark_eV": -1.7}, "N 2p": {"electrons_per_atom": 3.4, "centre_eV": -4.25, "lower_mark_eV": -9.3, "upper_mark_eV": -0.7}, "H 1s": {"electrons_per_atom": 0.7, "centre_eV": -5.7, "lower_mark_eV": -9.5, "upper_mark_eV": -3.5}, "Br 4p": {"electrons_per_atom": 5.5, "centre_eV": -1.57, "lower_mark_eV": -2.8, "upper_mark_eV": -0.6}}, "shares_within_0.3_eV_of_the_valence_band_top_percent": {"Br 4p": 57, "Pb 6s": 18, "N 2p": 14, "C 2p": 5, "H 1s": 1, "the rest": 5}, "shares_within_0.3_eV_of_the_conduction_band_bottom_percent": {"C 2p": 58, "N 2p": 34, "H 1s": 2, "Pb 6p": 1, "the rest": 4}, "shares_of_the_highest_filled_state_percent": {"Br 4p": 59, "Pb 6s": 18, "N 2p": 13, "C 2p": 4, "H 1s": 1, "the rest": 4}, "shares_of_the_lowest_empty_state_percent": {"C 2p": 58, "N 2p": 34, "H 1s": 3, "the rest": 4}}, "ground_state": {"method": "r²SCAN+rVV10", "program": "our DFT code", "energy_above_hull_meV_per_atom": 220, "magnetic_order": "none"}, "run_times": {"this_property": ["Our DFT code, r²SCAN+rVV10 single point with density of states (70 atoms, 54 k-points, 224-point k-mesh for the density of states): 2.9 min on 16 vCPUs (AMD EPYC)."]}}